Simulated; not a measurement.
{"formula": "Sc7Ni2Te2", "space_group": "Imm2", "property": "magnetic moments under pressure", "method": {"name": "r²SCAN, from cells of slightly less and more volume with the shape and atoms relaxed, at 0 K", "program": "dft", "known_error": "In our tests of r²SCAN on three strongly magnetic metals, the net moment's fall with pressure was within 12% of the measured one in two of them, but three times too small in YFe₂, and in 29 crystals whose d ln m/d ln V was 1 or more, another meta-GGA found no magnetic order in half, and typically differed by a factor of two in the rest."}, "notes": ["The values leave out spin–orbit coupling."], "caution": "Some of these results are doubtful; see the notes after them.", "values": {"log_moment_slope_with_log_volume": null, "hydrostatic_bulk_modulus_GPa": 76.9}, "structure": {"cell": {"a": 3.671, "b": 14.344, "c": 8.997}, "sites": [["Sc", "2a", 0, 0, 0], ["Sc", "4d", 0, 0.1346, 0.416], ["Sc", "4d", 0, 0.3132, 0.6225], ["Sc", "4d", 0, 0.3539, 0.2729], ["Ni", "4d", 0, 0.2355, 0.9347], ["Te", "2a", 0, 0, 0.663], ["Te", "2b", 0, 0.5, 0.7622]], "relaxed_in": "r²SCAN", "starting_structure": "a calculated one, made by putting other elements into a structure from the Materials Project or the Crystallography Open Database and relaxing it with the learned potential PET-OMat"}, "ground_state": {"method": "r²SCAN", "program": "dft", "energy_above_hull_meV_per_atom": 5, "magnetic_order": "ferromagnetic", "kind_of_order_is_decided_in_this_method": false}, "notes_on_the_results": {"notes": ["With 2% less and more volume (steps of 0.02 in ln V), and the shape and atoms relaxed, in the same magnetic order, the pressure changes by +1.61 and −1.47 GPa, which is a bulk modulus of 76.9 GPa. Each 1% of volume changes a by 0.29%, b by 0.28% and c by 0.43%.", "The integral of the spin density's size, which is 0.08 μB per atom, changes by −14.23% when squeezed and by +24.04% when stretched. Those make no single slope, as where the spin state changes. The squeezed side alone gives a d ln m/d ln V of 7.11 and the stretched side 12.02, and neither counts as a result.", "The remaining notes are on the crystal's structure and ground state.", "The magnetic order is undecided, since the lowest states are too close to rank with confidence. DFT often gives a metal weak moments that the real one lacks, so this one's may not be real."]}, "run_times": {"this_property": ["r²SCAN relaxation in a fixed cell, 8 runs (11 atoms, 432 k-points, spin-polarised): from 2.0 min (2 steps) to 6.2 min (4 steps) on 16 vCPUs (Intel Xeon), summing to 30 min."]}}